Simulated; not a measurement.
{"formula": "MgV4S8", "space_group": "F-43m", "property": "magnetic ground state among collinear orders", "method": {"name": "r²SCAN", "program": "dft", "known_error": "On insulators without a U in our tests, it told rightly whether a magnet has a net moment or is an antiferromagnet in 124 of 135, missed measured ordered moments by 0.4 μB on average, and gave an order to 9 of 22 that really have none. Its competing phases and elements may have used any of our builds. Put on one zero, their energies agreed within 0.13 meV per atom in nine of ten, but about one magnetic run in fifty ended in another state."}, "notes": ["The moments are spins alone, and a site's is that within a sphere whose radius is about 0.4 of its atom's shortest bond.", "A label such as S1 counts that element's sites, in the structure's order."], "caution": "Some of these results are doubtful; see the notes after them.", "values": {"magnetic_order": "ferromagnetic", "kind_of_order_is_decided_in_this_method": true, "net_moment_μB_per_formula_unit": 6.0, "magnetisation_T": 0.29, "site_moments_μB": {"V": 1.4, "S1": -0.07, "S2": -0.1}, "list_of_orders": [{"order": "parallel spins", "energy_meV_per_magnetic_atom": 0}, {"order": "spins opposed in none of the V–V pairs at 3.11 Å, half at 3.87 Å and half at 6.06 Å", "energy_meV_per_magnetic_atom": 12.9}, {"order": "spins opposed in none of the V–V pairs at 3.11 Å, 2/3 at 3.87 Å and 2/3 at 6.06 Å", "energy_meV_per_magnetic_atom": 17.1}, {"order": "spins opposed in 2/3 of the V–V pairs at 3.11 Å, none at 3.87 Å and 2/3 at 6.06 Å", "energy_meV_per_magnetic_atom": 233}]}, "structure": {"cell": {"a": 9.869}, "sites": [["Mg", "4a", 0, 0, 0], ["V", "16e", 0.3888, 0.3888, 0.3888], ["S", "16e", 0.1388, 0.1388, 0.1388], ["S", "16e", 0.6246, 0.6246, 0.6246]], "relaxed_in": "r²SCAN", "starting_structure": "a calculated one from the Materials Project"}, "ground_state": {"method": "r²SCAN", "program": "dft", "energy_above_hull_meV_per_atom": 11}, "notes_on_the_results": {"notes": ["By their coarse meshes of k-points, the list's energies can be several meV off.", "Learned potentials relaxed some other structures of this formula and put them higher, and DFT didn't calculate them, so one may still be lower.", "This is the lowest state found from seven collinear starts. The list's distances and energies, per V, are from rougher runs with fewer k-points, on the structure relaxed from parallel spins. With the two compared states relaxed and with the full k-points, the best other state lies 12.7 meV per V higher. The list leaves out further states, from +249 up. In the list, the state at +233 is a metal.", "Without a U, the gap in r²SCAN of a compound with moments on an open d shell can be several times too narrow."]}}